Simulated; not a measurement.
{"formula": "Y2Ni7Sn3", "space_group": "Cmce", "property": "magnetic ground state among collinear orders", "method": {"name": "r²SCAN", "program": "dft", "known_error": "On metals of V to Ni other than oxides and halides in our tests, it told rightly whether a magnet has a net moment or is an antiferromagnet in 82 of 96, made strong magnets' net moments 14% too large on average, and gave moments to 13 of 22 that have no magnetic order. Its competing phases and elements may have used any of our builds. Put on one zero, their energies agreed within 0.13 meV per atom in nine of ten, but about one magnetic run in fifty ended in another state."}, "notes": ["The moments are spins alone, and a site's is that within a sphere whose radius is about 0.4 of its atom's shortest bond.", "A label such as Ni2 counts that element's sites, in the structure's order.", "The values with spin–orbit coupling rest on a further run, with no atom moved and the spins started along c. All the others leave it out.", "Plain r²SCAN's moments in the antiferromagnetic metals that we tested were about right where the measured ones are large, but 1 to 2 μB too high where those are about 2 μB or less. Plain r²SCAN also gives moments, small or large, to many metals that have no magnetic order."], "caution": "Some of these results are doubtful; see the notes after them.", "values": {"magnetic_order": "antiferromagnetic", "kind_of_order_is_decided_in_this_method": false, "net_moment_μB_per_formula_unit": 0.0, "site_moments_μB": {"Ni2": [0.23, -0.23], "Ni3": [0.2, -0.2], "Ni4": [0.13, -0.13], "Ni5": [0.13, -0.13]}, "with_spin_orbit": {"sizes_of_spin_moments_μB": {"Ni": {"from": 0.02, "to": 0.26}}}, "without_it_on_the_same_k_points": {"sizes_of_spin_moments_μB": {"Ni": {"from": 0.02, "to": 0.27}}}, "list_of_orders": [{"order": "the ground state's order (spins opposed in all of the Ni2–Ni2 pairs at 4.90 Å and none of the Ni3–Ni3 pairs at 5.48 Å)", "energy_meV_per_magnetic_atom": -0.3}, {"order": "parallel spins", "energy_meV_per_magnetic_atom": 0}, {"order": "spins opposed in none of the Ni2–Ni2 pairs at 4.90 Å and all of the Ni3–Ni3 pairs at 5.48 Å", "energy_meV_per_magnetic_atom": 0.2}]}, "structure": {"cell": {"a": 8.551, "b": 23.715, "c": 7.482}, "sites": [["Y", "8d", 0.2055, 0, 0], ["Y", "8f", 0, 0.1937, 0.4277], ["Ni", "8f", 0, 0.0442, 0.3455], ["Ni", "8f", 0, 0.1018, 0.0556], ["Ni", "8f", 0, 0.1657, 0.8139], ["Ni", "16g", 0.1497, 0.1968, 0.0803], ["Ni", "16g", 0.2422, 0.1169, 0.5931], ["Sn", "8e", 0.25, 0.1056, 0.25], ["Sn", "8e", 0.25, 0.2813, 0.25], ["Sn", "8f", 0, 0.0637, 0.7]], "relaxed_in": "r²SCAN", "starting_structure": "a calculated one from the Materials Project"}, "ground_state": {"method": "r²SCAN", "program": "dft", "energy_above_hull_meV_per_atom": 11}, "notes_on_the_results": {"notes": ["By their coarse meshes of k-points, the list's energies can be several meV off.", "The magnetic order is undecided, since the lowest states are too close to rank with confidence. One of them has a net moment of 0.9 μB per formula unit, and the values are for another. Spins are parallel out to 4.88 Å, and opposed in all of the Ni2–Ni2 pairs at 4.90 Å and in none of the Ni4–Ni4 pairs at 4.97 Å. DFT often gives a metal weak moments that the real one lacks, so this one's may not be real.", "This is the lowest state found from 54 collinear starts. The list's distances and energies, per magnetic atom, are from rougher runs with fewer k-points, on the structure relaxed from parallel spins. With the full k-points, and relaxed only where that promised a gain, this state lies 0.4 meV per magnetic atom below parallel spins. Relaxing this order promised next to no gain, so its structure is the one to which the parallel start relaxed. The list leaves out further states, from +0.4 up. The atoms that count as magnetic here are 6/7 of the Ni."]}}